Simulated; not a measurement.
{"formula": "ScAg2In", "space_group": "Fm-3m", "property": "Bader charges", "method": {"name": "r²SCAN, with Bader's analysis of the density", "program": "our DFT code", "known_error": "In our tests on over 100 crystals, our DFT code's and VASP's mean charges of an element differed by 0.01 e in the median, and by about 0.3 e at most, in perchlorates, where our DFT code's match a calculation with all the electrons."}, "notes": ["A Bader charge is not an oxidation state: in a salt it's usually smaller, and in an alloy it also counts how the atoms share the space.", "Our own script averages the atoms' charges, and gives any maximum of the density on a bond between two like atoms of a non-metal or metalloid to those atoms.", "Electrons between the atoms, as in an electride, count as an atom's unless the density has a maximum there."], "structure": {"cell": {"a": 6.739}, "sites": [["Sc", "4a", 0, 0, 0], ["Ag", "8c", 0.25, 0.25, 0.25], ["In", "4b", 0.5, 0.5, 0.5]], "relaxed_in": "r²SCAN", "starting_structure": "a measured one from the Crystallography Open Database"}, "values": {"mean_charges_e": {"Sc": 1.54, "Ag": -0.77, "In": 0.0}, "mean_basin_volumes_Å3": {"Sc": 11.8, "Ag": 21.9, "In": 20.9}}, "ground_state": {"method": "r²SCAN", "program": "our DFT code", "energy_above_hull_meV_per_atom": 0, "magnetic_order": "none"}, "run_times": {"this_property": ["Our DFT code, r²SCAN single point with Bader charges (4 atoms, 14×14×14 k-mesh): 8 s on 4 vCPUs (Intel Xeon)."]}}